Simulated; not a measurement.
{"formula": "CaFeSi2O6", "space_group": "C2/c", "property": "the electronic and static permittivities, Born charges and optical vibrations at Γ", "method": {"name": "the dielectric response, starting from the crystal as relaxed in BLYP", "program": "our DFT code", "as_run": ["Our DFT code calculated the response to a field and the vibrations at Γ by perturbation theory in BLYP, for the relaxed crystal, in its magnetic order. The k-mesh may be coarse for the vibrations. It wasn't refined further, since a small error in their forces would change the static permittivity by under 4%."], "in_general": "Perturbation theory gives the electronic permittivity and, except in most magnets, the Born charges. Where it can't take the ground state's functional, another stands in. Harmonic vibrations give the ions' part. Against measurements, r²SCAN's electronic permittivity was typically 5% off (HSE06's 2%), at worst 31% high or 66% low, and the top frequency 3%. Across 120 crystals, r²SCAN's static permittivity was typically 4% off below 20, and 21% above. Our DFT code gives the electrons' response and force constants. A repeat uses VASP. Our own scripts take slopes where runs give only forces or Berry phases, impose symmetry and sum rules, find the modes, and apply Gonze and Lee's formulas.", "caveats": ["In our tests r²SCAN's ε∞ was 7% above measurement in GaAs, but 29% in Cu₂O, whose band edge has d states."]}, "caution": "Some of these results are doubtful; see the notes after them.", "structure": {"cell": {"a": 10.118, "b": 9.088, "c": 5.318, "beta": 104.6}, "sites": [["Ca", "4e", 0, 0.2013, 0.25], ["Fe", "4e", 0, 0.5848, 0.25], ["Si", "8f", 0.2106, 0.0942, 0.7627], ["O", "8f", 0.1234, 0.4061, 0.1571], ["O", "8f", 0.1331, 0.2471, 0.6737], ["O", "8f", 0.1509, 0.018, 0.0016]], "relaxed_in": "BLYP", "starting_structure": "a measured one from the Crystallography Open Database"}, "values": {"electronic_permittivity": null, "static_permittivity": null, "refractive_index": null, "birefringence": null, "lowest_optical_vibration_at_Γ_in_cm⁻¹": null, "highest_vibration_at_Γ_without_the_longitudinal_shift_in_cm⁻¹": null, "highest_vibration_at_Γ_with_the_longitudinal_shift_in_cm⁻¹": null}, "notes_on_the_results": {"notes": ["Our DFT code calculated the response to a field and the vibrations at Γ by perturbation theory in BLYP, for the relaxed crystal, in its magnetic order. The k-mesh may be coarse for the vibrations. It wasn't refined further, since a small error in their forces would change the static permittivity by under 4%.", "This tool's values are printed only as calculated, and are too unsure to count as results. In BLYP the least direct gap is only 0.21 eV, which is under the limit that we set for relying on the response to a field.", "Electronic permittivity ε∞, with the ions held: 3.83 along b, and from 3.49 to 98.75 in the plane of a and c, with a mean of 35.35. Well below the gap and above the vibrations, the mean gives a refractive index of 5.946, and the birefringence is 8.070. In BLYP, whose gaps are usually too narrow, the least direct gap is only 0.21 eV, so the index and the figures that follow from it may be too large. In our tests r²SCAN's ε∞ was 7% above measurement in GaAs, but 29% in Cu₂O, whose band edge has d states.", "Born charges in e, as means over directions: Ca +4.34 (principal values +2.36, +2.58 and +8.07), Fe +1.15 (principal values −2.93, +2.43 and +3.94), Si +3.17 (principal values +0.85, +3.60 and +5.05), O1 −1.23 (principal values −5.46, −2.13 and +3.89), O2 −2.79 (principal values −6.43, −1.35 and −0.60), O3 −1.88 (principal values −3.34, −1.75 and −0.56).", "Static permittivity, with the ions free and the cell held: 10.6 along b, and from 10.2 to 248 in the plane of a and c, with a mean of 89.7. Of the 54.3 that the ions add to the mean, 31.3 comes from the vibration at 181 cm⁻¹ (kinetic energy 36% O, 34% Ca and 26% Fe), 7.08 from that at 114 cm⁻¹ (45% O, 32% Ca and 15% Fe) and 6.58 from that at 294 cm⁻¹ (72% O and 17% Fe). The polar vibrations' mean frequency, weighted by what each adds and taken over inverse squares, is 178 cm⁻¹.", "Optical vibrations at Γ, without the longitudinal shift, run from 98 to 969 cm⁻¹, and number 57. The lowest one's kinetic energy is 59% Ca, 22% Fe and 11% O, and the highest one's 56% O and 44% Si. With the field that a long polar wave brings, the highest frequency in any direction is 1060 cm⁻¹."], "on_the_method": {"caveats": ["This tool's values are printed only as calculated, and are too unsure to count as results.", "In BLYP, whose gaps are usually too narrow, the least direct gap is only 0.21 eV, so the index and the figures that follow from it may be too large."]}}, "run_times": {"this_calculation": ["Our DFT code, BLYP DFPT Γ-point phonons, permittivity and Born charges with their ground state (40 atoms, 84 k-points, spin-polarised): 2.4 h on 32 vCPUs (AMD EPYC)."]}}